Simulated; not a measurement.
{"series": "On CdF₂(111), one Cd atom takes one HCOO after another", "what_changes": "their number", "about": "These values are gathered from the members' own records, and the series may have further members that aren't given here. A pair of members is compared in the methods that have both. The methods disagree on it if two put it in opposite orders, each by more than any stated margin, and it's otherwise too close to tell if one is within that margin. Signs are counted likewise. A percentage is null where the mean size is within the margin. Agreement between methods doesn't show that they're right.", "quantities": [{"quantity": "the energy to take up the last ligand from its acid, in eV", "methods_and_checks": ["A model of a step in thermal atomic layer etching. Materials and reagents are varied systematically, so this pair needn't be a known or workable etch. Each value is the energy of its equation's right side less the left, so a large positive one is a very unfavourable step. What isn't in square brackets is a gas. Each gas is the one written molecule, though some would condense or form dimers, as those of Al and Ga do strongly. Plane-wave PAW DFT, with no zero-point terms. Learned potentials proposed the structures, r²SCAN+rVV10 converged them, and any other method is a single point on those. RPBE has no dispersion term, so can put a state that dispersion binds, as it does a large adsorbed molecule, far too high. This sort missed our check against the temperatures at which chlorosilanes and TiCl₄ begin to etch fluoride powders, which tests only an order. Over 17 cases, the energy of an atom's whole removal from one flat face in r²SCAN+rVV10 put 28 of 38 like pairs (74%) in the measured order, where the mark was 75% and chance gives 50%. Those cases rest on seven slabs, and no other ligand or sort of surface was tested. With two or more ligands on the atom, one search alone can miss a far lower form. "], "members": [{"member": "1", "note": "[surface] + HCOOH → [Cd with 1 HCOO] + HF. By a learned potential, the surface with 1 HCOO on its Cd atom and 1 F fewer is metastable by about 1.2 eV.", "r²SCAN+rVV10": -0.27, "HSE06-D3(BJ)": -0.3, "rev-vdW-DF2": -0.19, "RPBE": 0.19, "ωB97M-V": -0.25}, {"member": "2", "note": "[Cd with 1 HCOO] + HCOOH → [Cd with 2 HCOO] + HF. By a learned potential, the surface with 2 HCOO on its Cd atom and 2 F fewer is metastable by about 1.3 eV.", "r²SCAN+rVV10": -0.28, "HSE06-D3(BJ)": -0.31, "rev-vdW-DF2": -0.2, "RPBE": 0.22, "ωB97M-V": -0.27}], "agreement": {"margin": 0.03, "all methods but RPBE": {"on_each_member's_sign": {"agree": 2, "disagree": 0}, "on_each_pair's_order": {"agree": 0, "disagree": 0, "too_close_to_tell": 1}}, "all methods": {"on_each_member's_sign": {"agree": 0, "disagree": 2}, "on_each_pair's_order": {"agree": 0, "disagree": 0, "too_close_to_tell": 1}}, "HSE06-D3(BJ) against r²SCAN+rVV10": {"on_each_member's_sign": {"agree": 2, "disagree": 0}, "on_each_pair's_order": {"agree": 0, "disagree": 0, "too_close_to_tell": 1}, "mean_difference": -0.03, "mean_absolute_difference_as_percent_of_the_mean_size": 10.9, "mean_absolute_difference_in_changes_between_members_as_percent_of_their_mean_size": null}, "rev-vdW-DF2 against r²SCAN+rVV10": {"on_each_member's_sign": {"agree": 2, "disagree": 0}, "on_each_pair's_order": {"agree": 0, "disagree": 0, "too_close_to_tell": 1}, "mean_difference": 0.08, "mean_absolute_difference_as_percent_of_the_mean_size": 29.1, "mean_absolute_difference_in_changes_between_members_as_percent_of_their_mean_size": null}, "ωB97M-V against r²SCAN+rVV10": {"on_each_member's_sign": {"agree": 2, "disagree": 0}, "on_each_pair's_order": {"agree": 0, "disagree": 0, "too_close_to_tell": 1}, "mean_difference": 0.015, "mean_absolute_difference_as_percent_of_the_mean_size": 5.5, "mean_absolute_difference_in_changes_between_members_as_percent_of_their_mean_size": null}, "RPBE against r²SCAN+rVV10": {"on_each_member's_sign": {"agree": 0, "disagree": 2}, "on_each_pair's_order": {"agree": 0, "disagree": 0, "too_close_to_tell": 1}, "mean_difference": 0.48, "mean_absolute_difference_as_percent_of_the_mean_size": 174.5, "mean_absolute_difference_in_changes_between_members_as_percent_of_their_mean_size": null}}}, {"quantity": "the energy for the atom to leave with its ligands, in eV", "methods_and_checks": ["A model of a step in thermal atomic layer etching. Materials and reagents are varied systematically, so this pair needn't be a known or workable etch. Each value is the energy of its equation's right side less the left, so a large positive one is a very unfavourable step. What isn't in square brackets is a gas. Each gas is the one written molecule, though some would condense or form dimers, as those of Al and Ga do strongly. Plane-wave PAW DFT, with no zero-point terms. Learned potentials proposed the structures, r²SCAN+rVV10 converged them, and any other method is a single point on those. RPBE has no dispersion term, so can put a state that dispersion binds, as it does a large adsorbed molecule, far too high. This sort missed our check against the temperatures at which chlorosilanes and TiCl₄ begin to etch fluoride powders, which tests only an order. Over 17 cases, the energy of an atom's whole removal from one flat face in r²SCAN+rVV10 put 28 of 38 like pairs (74%) in the measured order, where the mark was 75% and chance gives 50%. Those cases rest on seven slabs, and no other ligand or sort of surface was tested. With two or more ligands on the atom, one search alone can miss a far lower form. "], "members": [{"member": "1", "note": "[Cd with 1 HCOO] → [vacancy] + CdF(HCOO). By a learned potential, the surface with 1 HCOO on its Cd atom and 1 F fewer is metastable by about 1.2 eV.", "r²SCAN+rVV10": 4.69, "HSE06-D3(BJ)": 4.18, "rev-vdW-DF2": 3.69, "RPBE": 2.03, "ωB97M-V": 4.62}, {"member": "2", "note": "[Cd with 2 HCOO] → [vacancy] + Cd(HCOO)₂. By a learned potential, the surface with 2 HCOO on its Cd atom and 2 F fewer is metastable by about 1.3 eV.", "r²SCAN+rVV10": 4.48, "HSE06-D3(BJ)": 4.02, "rev-vdW-DF2": 3.48, "RPBE": 1.51, "ωB97M-V": 4.41}], "agreement": {"margin": 0.03, "all methods but RPBE": {"on_each_member's_sign": {"agree": 2, "disagree": 0}, "on_each_pair's_order": {"agree": 1, "disagree": 0}}, "all methods": {"on_each_member's_sign": {"agree": 2, "disagree": 0}, "on_each_pair's_order": {"agree": 1, "disagree": 0}}, "HSE06-D3(BJ) against r²SCAN+rVV10": {"on_each_member's_sign": {"agree": 2, "disagree": 0}, "on_each_pair's_order": {"agree": 1, "disagree": 0}, "mean_difference": -0.485, "mean_absolute_difference_as_percent_of_the_mean_size": 10.6, "mean_absolute_difference_in_changes_between_members_as_percent_of_their_mean_size": 23.8}, "rev-vdW-DF2 against r²SCAN+rVV10": {"on_each_member's_sign": {"agree": 2, "disagree": 0}, "on_each_pair's_order": {"agree": 1, "disagree": 0}, "mean_difference": -1.0, "mean_absolute_difference_as_percent_of_the_mean_size": 21.8, "mean_absolute_difference_in_changes_between_members_as_percent_of_their_mean_size": 0.0}, "ωB97M-V against r²SCAN+rVV10": {"on_each_member's_sign": {"agree": 2, "disagree": 0}, "on_each_pair's_order": {"agree": 1, "disagree": 0}, "mean_difference": -0.07, "mean_absolute_difference_as_percent_of_the_mean_size": 1.5, "mean_absolute_difference_in_changes_between_members_as_percent_of_their_mean_size": 0.0}, "RPBE against r²SCAN+rVV10": {"on_each_member's_sign": {"agree": 2, "disagree": 0}, "on_each_pair's_order": {"agree": 1, "disagree": 0}, "mean_difference": -2.82, "mean_absolute_difference_as_percent_of_the_mean_size": 61.4, "mean_absolute_difference_in_changes_between_members_as_percent_of_their_mean_size": 147.6}}}, {"quantity": "the energy of the whole removal from this site, in eV", "methods_and_checks": ["A model of a step in thermal atomic layer etching. Materials and reagents are varied systematically, so this pair needn't be a known or workable etch. Each value is the energy of its equation's right side less the left, so a large positive one is a very unfavourable step. What isn't in square brackets is a gas. Each gas is the one written molecule, though some would condense or form dimers, as those of Al and Ga do strongly. Plane-wave PAW DFT, with no zero-point terms. Learned potentials proposed the structures, r²SCAN+rVV10 converged them, and any other method is a single point on those. RPBE has no dispersion term, so can put a state that dispersion binds, as it does a large adsorbed molecule, far too high. This sort missed our check against the temperatures at which chlorosilanes and TiCl₄ begin to etch fluoride powders, which tests only an order. Over 17 cases, the energy of an atom's whole removal from one flat face in r²SCAN+rVV10 put 28 of 38 like pairs (74%) in the measured order, where the mark was 75% and chance gives 50%. Those cases rest on seven slabs, and no other ligand or sort of surface was tested. With two or more ligands on the atom, one search alone can miss a far lower form. "], "members": [{"member": "1", "note": "[surface] + HCOOH → [vacancy] + CdF(HCOO) + HF.", "r²SCAN+rVV10": 4.42, "HSE06-D3(BJ)": 3.88, "rev-vdW-DF2": 3.5, "RPBE": 2.22, "ωB97M-V": 4.37}, {"member": "2", "note": "[surface] + 2 HCOOH → [vacancy] + Cd(HCOO)₂ + 2 HF.", "r²SCAN+rVV10": 3.92, "HSE06-D3(BJ)": 3.41, "rev-vdW-DF2": 3.1, "RPBE": 1.92, "ωB97M-V": 3.88}], "agreement": {"margin": 0.03, "all methods but RPBE": {"on_each_member's_sign": {"agree": 2, "disagree": 0}, "on_each_pair's_order": {"agree": 1, "disagree": 0}}, "all methods": {"on_each_member's_sign": {"agree": 2, "disagree": 0}, "on_each_pair's_order": {"agree": 1, "disagree": 0}}, "HSE06-D3(BJ) against r²SCAN+rVV10": {"on_each_member's_sign": {"agree": 2, "disagree": 0}, "on_each_pair's_order": {"agree": 1, "disagree": 0}, "mean_difference": -0.525, "mean_absolute_difference_as_percent_of_the_mean_size": 12.6, "mean_absolute_difference_in_changes_between_members_as_percent_of_their_mean_size": 6.0}, "rev-vdW-DF2 against r²SCAN+rVV10": {"on_each_member's_sign": {"agree": 2, "disagree": 0}, "on_each_pair's_order": {"agree": 1, "disagree": 0}, "mean_difference": -0.87, "mean_absolute_difference_as_percent_of_the_mean_size": 20.9, "mean_absolute_difference_in_changes_between_members_as_percent_of_their_mean_size": 20.0}, "ωB97M-V against r²SCAN+rVV10": {"on_each_member's_sign": {"agree": 2, "disagree": 0}, "on_each_pair's_order": {"agree": 1, "disagree": 0}, "mean_difference": -0.045, "mean_absolute_difference_as_percent_of_the_mean_size": 1.1, "mean_absolute_difference_in_changes_between_members_as_percent_of_their_mean_size": 2.0}, "RPBE against r²SCAN+rVV10": {"on_each_member's_sign": {"agree": 2, "disagree": 0}, "on_each_pair's_order": {"agree": 1, "disagree": 0}, "mean_difference": -2.1, "mean_absolute_difference_as_percent_of_the_mean_size": 50.4, "mean_absolute_difference_in_changes_between_members_as_percent_of_their_mean_size": 40.0}}}, {"quantity": "the energy of the whole removal from the bulk crystal, in eV", "methods_and_checks": ["A model of a step in thermal atomic layer etching. Materials and reagents are varied systematically, so this pair needn't be a known or workable etch. Each value is the energy of its equation's right side less the left, so a large positive one is a very unfavourable step. What isn't in square brackets is a gas. Each gas is the one written molecule, though some would condense or form dimers, as those of Al and Ga do strongly. Plane-wave PAW DFT, with no zero-point terms. Learned potentials proposed the structures, r²SCAN+rVV10 converged them, and any other method is a single point on those. RPBE has no dispersion term, so can put a state that dispersion binds, as it does a large adsorbed molecule, far too high. This sort missed our check against the temperatures at which chlorosilanes and TiCl₄ begin to etch fluoride powders, which tests only an order. Over 17 cases, the energy of an atom's whole removal from one flat face in r²SCAN+rVV10 put 28 of 38 like pairs (74%) in the measured order, where the mark was 75% and chance gives 50%. Those cases rest on seven slabs, and no other ligand or sort of surface was tested. With two or more ligands on the atom, one search alone can miss a far lower form. "], "members": [{"member": "1", "note": "[Cd's share of the crystal] + HCOOH → CdF(HCOO) + HF.", "r²SCAN+rVV10": 2.95, "HSE06-D3(BJ)": 2.61, "rev-vdW-DF2": 2.25, "RPBE": 1.31, "ωB97M-V": 2.85}, {"member": "2", "note": "[Cd's share of the crystal] + 2 HCOOH → Cd(HCOO)₂ + 2 HF.", "r²SCAN+rVV10": 2.45, "HSE06-D3(BJ)": 2.14, "rev-vdW-DF2": 1.84, "RPBE": 1.01, "ωB97M-V": 2.37}], "agreement": {"margin": 0.03, "all methods but RPBE": {"on_each_member's_sign": {"agree": 2, "disagree": 0}, "on_each_pair's_order": {"agree": 1, "disagree": 0}}, "all methods": {"on_each_member's_sign": {"agree": 2, "disagree": 0}, "on_each_pair's_order": {"agree": 1, "disagree": 0}}, "HSE06-D3(BJ) against r²SCAN+rVV10": {"on_each_member's_sign": {"agree": 2, "disagree": 0}, "on_each_pair's_order": {"agree": 1, "disagree": 0}, "mean_difference": -0.325, "mean_absolute_difference_as_percent_of_the_mean_size": 12.0, "mean_absolute_difference_in_changes_between_members_as_percent_of_their_mean_size": 6.0}, "rev-vdW-DF2 against r²SCAN+rVV10": {"on_each_member's_sign": {"agree": 2, "disagree": 0}, "on_each_pair's_order": {"agree": 1, "disagree": 0}, "mean_difference": -0.655, "mean_absolute_difference_as_percent_of_the_mean_size": 24.3, "mean_absolute_difference_in_changes_between_members_as_percent_of_their_mean_size": 18.0}, "ωB97M-V against r²SCAN+rVV10": {"on_each_member's_sign": {"agree": 2, "disagree": 0}, "on_each_pair's_order": {"agree": 1, "disagree": 0}, "mean_difference": -0.09, "mean_absolute_difference_as_percent_of_the_mean_size": 3.3, "mean_absolute_difference_in_changes_between_members_as_percent_of_their_mean_size": 4.0}, "RPBE against r²SCAN+rVV10": {"on_each_member's_sign": {"agree": 2, "disagree": 0}, "on_each_pair's_order": {"agree": 1, "disagree": 0}, "mean_difference": -1.54, "mean_absolute_difference_as_percent_of_the_mean_size": 57.0, "mean_absolute_difference_in_changes_between_members_as_percent_of_their_mean_size": 40.0}}}]}